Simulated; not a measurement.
{"property": "adsorption energy", "adsorbate": "B(NMe2)3", "adsorbate_name": "tris(dimethylamino)borane", "adsorbate_formula": "C6H18BN3", "surface": "bare Cu(111)", "series": ["Adsorption of compounds of B on bare Cu(111), changing the ligands", "Adsorption of the compounds M(NMe2)3 on bare Cu(111), changing the central atom M", "Adsorption of B(NMe2)3 on the metals, nitrides and oxides that meet in selective deposition, changing the surface"], "definition": "The energy of the slab with one adsorbate, less those of the relaxed clean slab and the free adsorbate, so that a negative one means binding. It has no zero-point, thermal or spin–orbit term.", "method": "Plane-wave PAW DFT, with a dipole correction and Gaussian smearing of 0.2 eV, extrapolated to none. r²SCAN+rVV10 relaxed the slabs at a cutoff of 570 eV with a shifted 2×2 mesh, and their energies are single points with a shifted 4×4 mesh. rev-vdW-DF2 and vdW-DF2 each relaxed the lowest structure and its references again, with no search of its own (so a looser form may be lower in it) and with the slab scaled to its own lattice, at 510 eV (570 for vdW-DF2). The free adsorbate is in a box, at Γ with 0.01 eV of smearing, relaxed from a conformer that the learned potential OrbMol chose. The DFT code's cutoffs are the middle of a smooth edge, and its single points have its search for lower electronic states. The slab's runs have no spin.", "slab": "The slab was cut from the bulk crystal, with 4 atomic layers. The lowest 2 are held at the bulk's places. Its cell has 64 Cu, and one adsorbate on one side, which is 1.14 per nm².", "search": "The learned potential PET-MAD with D3 and another learned potential proposed poses from 240 starts and 48 further moves. DFT took a few steps in 10 trials, and went on to relax 4. The search was for the whole molecule, and didn't look for its reactions, whose products may lie much lower. Starts were put in contact, so a barrier may lie between the gas and a structure here.", "known_errors": "Against 16 measured energies of NH₃ and small organic molecules on Cu, Ag, Au and Pt, r²SCAN+rVV10 failed our check. It missed them by 0.22 eV on average (31% of their mean), always binding too strongly, and changes between like cases by 0.22 eV (42%). The other methods' errors in the energies were 11% in rev-vdW-DF2, 34% in vdW-DF2 and 55% in RPBE (4 cases). None of those adsorbates had B. Against the RPA on its own structures, on Cu, Ru, Mo and TiN, r²SCAN+rVV10 bound molecules more strongly by 0.42 eV on average (44%, in 38 cases), and atoms and radicals by 0.45 eV (12%, in 17). rev-vdW-DF2 did so by 21% and 13%. In 70 random cases, two searches that were at least as thorough as this one differed by over 0.05 eV in five (by up to 1.2 eV, or about 50%), and in a sixth only one of them found a minimum with the molecule whole. So a lower structure is missed in a few per cent or more. In 25 cases, 1.3 to 2 times the area moved the energy by 0.02 eV on average (1%), and 0.19 at most. On ten metallic faces two more held layers moved CO's and O's energies by 0.06 eV on average (2%), and by 0.13 at most.", "adsorption_energy_eV": {"r²SCAN+rVV10": -1.0, "rev-vdW-DF2": -0.78, "vdW-DF2": -0.66}, "agreement": "The 3 functionals agree on the sign. They span 0.34 eV, or 34% of r²SCAN+rVV10's value.", "log10_of_the_desorption_rate_per_s": {"about": "Only an estimate, which takes the binding energy for the barrier. Its prefactor of 1e16 per second is assumed, and could be off by two or three powers of ten. Each 0.1 eV of error in the energy is about another, and r²SCAN+rVV10 mostly binds too strongly, so the true rate is probably higher, and may lie outside the range. A reaction may come first.", "150 °C": {"r²SCAN+rVV10": 4, "range_over_the_functionals": [4, 8]}, "300 °C": {"r²SCAN+rVV10": 7, "range_over_the_functionals": [7, 10]}}, "in_r²SCAN+rVV10": {"geometry": {"about": "A bond here is a distance within 0.4 Å of the sum of two covalent radii, or 0.3 Å with H, and a partial one within about 0.7 Å.", "binding": "Its H is near enough to the surface's Cu for a long or partial bond.", "bonds_to_the_surface": {"adsorbate H (which had bonds to 1 C) to surface Cu": {"ang": [2.26], "bond_index_ICOBI": [0.02]}}, "height_of_its_lowest_C_over_the_outermost_Cu_ang": 3.03, "its_most_changed_bonds_free_and_adsorbed_ang": {"C–H": [[1.098, 1.114], [1.098, 1.113], [1.098, 1.113], [1.1, 1.088]]}, "largest_move_in_the_slab_but_for_H_ang": {"Cu": 0.01}, "shortest_distance_to_its_periodic_images_ang": 4.21}, "parts_of_the_energy_eV": {"straining_the_slab": 0.01, "straining_the_adsorbate": 0.05, "between_its_periodic_images_without_the_slab": -0.04, "joining_the_two_in_those_shapes": -1.02}, "rVV10's_term_within_the_whole_eV": -0.69, "bader_charges_e": {"net_on_the_adsorbate's_atoms": -0.01, "at_its_closest_bonds_before_and_after": {"adsorbate H (which had bonds to 1 C)": [-0.02, -0.03], "surface Cu": [-0.03, 0.01]}}, "dipole_of_the_free_adsorbate_debye": 0.0, "work_function_clean_and_covered_eV": [4.93, 3.98], "d_band_centre_of_the_clean_site_from_the_fermi_level_eV": {"Cu": -2.6}, "structure": {"about": "In Å, from the slab's nearest atom, with z along the outward normal.", "cell_ang": [[10.07, 0.0, 0.0], [-5.035, 8.721, 0.0], [0.0, 0.0, 27.0]], "adsorbate": ["B -2.49 -1.45 3.58", "C -0.82 -3.29 4.17", "N -2.07 -2.83 3.60", "C -2.83 -3.91 3.02", "H -1.00 -4.11 4.87", "H -0.13 -3.66 3.40", "H -0.33 -2.48 4.71", "H -3.74 -3.54 2.54", "H -3.10 -4.68 3.76", "H -2.23 -4.43 2.25", "C -4.46 0.06 3.03", "N -3.90 -1.13 3.61", "C -4.91 -1.98 4.19", "H -5.22 -0.20 2.26", "H -4.98 0.69 3.77", "H -3.69 0.66 2.54", "H -5.59 -2.38 3.42", "H -5.53 -1.40 4.89", "H -4.46 -2.80 4.73", "C -1.74 0.91 4.17", "N -1.51 -0.40 3.60", "C -0.20 -0.51 3.02", "H -1.75 1.70 3.40", "H -2.68 0.94 4.71", "H -0.93 1.16 4.87", "H -0.05 0.27 2.24", "H 0.60 -0.37 3.75", "H -0.06 -1.48 2.53"], "nearest_atoms_of_the_slab": ["Cu 0.00 0.00 0.00", "Cu -2.52 -4.37 0.00", "Cu -5.04 -0.01 0.00", "Cu -2.52 -0.01 -0.02", "Cu -3.78 -2.18 -0.02", "Cu -1.26 -2.19 -0.02", "Cu 1.26 -2.19 -0.01", "Cu -3.78 2.18 -0.02", "Cu -5.05 -4.37 -0.01", "Cu 0.00 -4.37 0.00", "Cu -1.26 2.18 0.00", "Cu -6.30 -2.19 -0.01", "Cu 1.25 2.18 -0.02", "Cu -1.26 -6.55 -0.01", "Cu -7.55 -0.01 -0.01"]}}, "as_the_other_functionals_relaxed_it": {"rev-vdW-DF2": {"lattice_longer_by_percent": 1.3, "binding": "No atom of it is within bonding distance of the surface, and it has no ordinary hydrogen bond.", "distance_from_its_H_to_Cu_ang": 2.36}, "vdW-DF2": {"lattice_longer_by_percent": 5.4, "binding": "No atom of it is within bonding distance of the surface, and it has no ordinary hydrogen bond.", "distance_from_its_H_to_Cu_ang": 2.72}}, "orbital_levels_from_the_vacuum_eV": {"about": "An empty level within 1.2 eV of the vacuum is left out.", "r²SCAN+rVV10": {"free_adsorbate": {"highest_filled": -4.78}}}, "runs_below": "They are those on the slab with its adsorbate, and any that ran out of memory. The references' had like inputs, and are left out with their warnings. The first steps were stopped after six on purpose, which the DFT code can call a failure.", "run_times": ["relaxations with a learned potential, and not DFT (92 atoms): 42 s on one shared H100.", "search for poses with the learned potential PET-MAD-S 1.6.0 and D3 (92 atoms): 1,172 s on 16 vCPUs (Intel Xeon).", "r²SCAN+rVV10 first steps from several poses in the DFT code, 3 runs (92 atoms): 565 to 1,074 s each on 8 vCPUs (AMD EPYC).", "r²SCAN+rVV10 relaxation, 4 runs (92 atoms): 103 to 458 s each on 8 vCPUs (AMD EPYC).", "r²SCAN+rVV10 single point, 2 runs (92 atoms): 388 to 814 s each on 16 vCPUs (AMD EPYC).", "rev-vdW-DF2 relaxation (92 atoms): 316 s on 8 vCPUs (Intel Xeon).", "rev-vdW-DF2 single point (92 atoms): 110 s on 16 vCPUs (AMD EPYC).", "vdW-DF2 relaxation (92 atoms): 269 s on 8 vCPUs (Intel Xeon).", "vdW-DF2 single point (92 atoms): 140 s on 16 vCPUs (AMD EPYC)."]}